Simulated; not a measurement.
{"formula": "LaAg5", "space_group": "P6/mmm", "property": "Bader charges", "method": {"name": "r²SCAN, with Bader's analysis of the density", "program": "our DFT code", "known_error": "In our tests on over 100 crystals, our DFT code's and VASP's mean charges of an element differed by 0.01 e in the median, and by about 0.3 e at most, in perchlorates, where our DFT code's match a calculation with all the electrons."}, "notes": ["Sites are numbered by element in the order of the structure's list, and are given only where an element's atoms differ by 0.05 e or more.", "A Bader charge is not an oxidation state: in a salt it's usually smaller, and in an alloy it also counts how the atoms share the space.", "Our own script averages the atoms' charges, and gives any maximum of the density on a bond between two like atoms of a non-metal or metalloid to those atoms.", "Electrons between the atoms, as in an electride, count as an atom's unless the density has a maximum there."], "caution": "The crystal's structure or ground state is in some doubt; see the notes after the results.", "values": {"mean_charges_e": {"La": 1.61, "Ag": -0.32}, "charges_of_unlike_sites_e": {"Ag1": -0.14, "Ag2": -0.37}, "mean_basin_volumes_Å3": {"La": 23.3, "Ag": 21.2}}, "structure": {"cell": {"a": 4.712, "c": 6.73}, "sites": [["La", "1a", 0, 0, 0], ["Ag", "1b", 0, 0, 0.5], ["Ag", "4h", "1/3", "2/3", 0.2921]], "relaxed_in": "r²SCAN", "starting_structure": "a calculated one from the Alexandria database"}, "ground_state": {"method": "r²SCAN", "program": "our DFT code", "energy_above_hull_meV_per_atom": 83, "magnetic_order": "none"}, "notes_on_the_results": {"notes": ["The remaining notes are on the crystal's structure and ground state.", "Another structure of this formula, one from Alexandria in space group F-43m, lies 75 meV per atom below the crystal."]}, "run_times": {"this_property": ["Our DFT code, r²SCAN single point with Bader charges (6 atoms, 968 k-points): 25 s on 4 vCPUs (Intel Xeon)."]}}